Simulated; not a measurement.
{"material": "amorphous Sc₀.₉Ga₀.₁O₁.₅ on 4H-SiC", "family": "amorphous insulators on GaN and silicon carbide", "design": {"channel": "4H-SiC", "host": "Sc", "guest": "Ga", "share": 0.1, "nitrogen": 0}, "what": "one periodic stack of partly crystallised Sc₀.₉Ga₀.₁O₁.₅ and 4H-SiC(0001), with two interfaces", "formula": "Ga4Sc36C120H24O72Si120", "method": "Quenched from the melt with the learned potential PET-MAD, and partly relaxed in r²SCAN with the channel's inner planes held. The barriers use this stack's line-up, HSE06 edges for the channel, and dielectric-dependent PBE0 edges for the vibrating glass. The channel is two mirrored halves, whose backs are capped with hydrogen and face each other across a gap.", "check_against_measurements": {"summary": "Barriers for holes were compared with 18 photoemission values from three groups, mostly of simple oxides on GaN. A change of insulator within one group's values was 0.63 eV off, against 1.03 eV for predicting no change, but among the metal oxides alone it was hardly better than predicting no change. Barriers for electrons failed the same check (1.6 eV off, no better than no change), and oxynitrides, the interface's own dipole and the other properties are unchecked.", "properties": {"barrier for holes": {"bar": "missed, with an error in a change of 0.63 eV, where 0.5 was allowed and predicting no change gives 1.03", "least_change_taken_as_resolved": "0.65 eV"}}, "failed": {"barrier for electrons": "an error in a change of 1.63 eV, against a bar of 0.50 and 1.60 for predicting no change"}}, "known_limit": "Against 12 measured cases on GaN and SiC, ten of this method's conduction edges were within about 0.8 eV, as often high as low. MgO's was about 3 eV too low, and that of an oxide of Al and Ti 1.5 eV too high. So a change in the barrier for electrons between insulators was no better than predicting none.", "caveats": ["By our own rule, a cell is partly crystallised if its cations' strongest Bragg peak is over half a perfect crystal's. Glassy ones have 0.15 to 0.4 of it, and some lie between.", "The hybrid's gaps of these glasses can miss those of real films by about 2 eV either way. Silica's is 9.9 eV against a measured 8.9 (Afanas'ev and Stesmans, 2000), and MgO's barriers on GaN are 2.3 eV for holes and 0.1 for electrons, against a measured 1.2 and 2.8 (Supardan and colleagues, 2019)."], "quench_ps": 13.8, "partly_crystallised": true, "strongest_bragg_peak_of_the_cations": 0.516, "barriers_ev": {"electrons": 0.619, "holes": 2.154}, "r2scan_gap_at_one_k_point_ev": 2.393, "largest_force_left_ev_angstrom": 0.144, "structure_from_learned_potential": {"lattice_angstrom": [[9.228, 5.328, 0.0], [-9.228, 5.328, 0.0], [0.0, 0.0, 43.444]], "sites_fractional": [["Si", 0.9998, 0.498, 0.6304], ["Si", 0.1646, 0.8291, 0.6306], ["Si", 0.9987, 0.996, 0.6301], ["Si", 0.1652, 0.3294, 0.6313], ["Si", 0.3328, 0.6644, 0.631], ["Si", 0.3335, 0.1627, 0.6304], ["Si", 0.4999, 0.4951, 0.631], ["Si", 0.6628, 0.8269, 0.6312], ["Si", 0.5005, 0.9958, 0.6311], ["Si", 0.6658, 0.3286, 0.631], ["Si", 0.8316, 0.663, 0.6309], ["Si", 0.833, 0.1633, 0.6303], ["C", 0.1661, 0.6642, 0.6161], ["C", 0.3331, 0.9955, 0.6166], ["C", 0.1662, 0.1632, 0.6164], ["C", 0.3328, 0.4968, 0.6173], ["C", 0.4992, 0.8305, 0.6163], ["C", 0.5, 0.3295, 0.6162], ["C", 0.6658, 0.6628, 0.6164], ["C", 0.8311, 0.9956, 0.6166], ["C", 0.6661, 0.163, 0.6167], ["C", 0.8317, 0.4968, 0.6166], ["C", 0.9982, 0.8295, 0.6165], ["C", 0.9992, 0.3308, 0.6163], ["Si", 0.1667, 0.6664, 0.5728], ["Si", 0.3333, 0.9991, 0.573], ["Si", 0.1666, 0.1663, 0.5729], ["Si", 0.3332, 0.4994, 0.5733], ["Si", 0.4998, 0.8329, 0.5729], ["Si", 0.5001, 0.3329, 0.5729], ["Si", 0.6665, 0.666, 0.573], ["Si", 0.8327, 0.9992, 0.5729], ["Si", 0.6665, 0.1661, 0.5729], ["Si", 0.8328, 0.4995, 0.573], ["Si", 0.9995, 0.8326, 0.5728], ["Si", 0.9999, 0.333, 0.5729], ["C", 0.1667, 0.5, 0.5585], ["C", 0.3333, 0.8333, 0.5585], ["C", 0.1667, 1.0, 0.5585], ["C", 0.3333, 0.3333, 0.5585], ["C", 0.5, 0.6667, 0.5585], ["C", 0.5, 0.1667, 0.5585], ["C", 0.6667, 0.5, 0.5585], ["C", 0.8333, 0.8333, 0.5585], ["C", 0.6667, 1.0, 0.5585], ["C", 0.8333, 0.3333, 0.5585], ["C", 0.0, 0.6667, 0.5585], ["C", 0.0, 0.1667, 0.5585], ["Si", 0.1667, 0.5, 0.5149], ["Si", 0.3333, 0.8333, 0.5149], ["Si", 0.1667, 1.0, 0.5149], ["Si", 0.3333, 0.3333, 0.5149], ["Si", 0.5, 0.6667, 0.5149], ["Si", 0.5, 0.1667, 0.5149], ["Si", 0.6667, 0.5, 0.5149], ["Si", 0.8333, 0.8333, 0.5149], ["Si", 0.6667, 1.0, 0.5149], ["Si", 0.8333, 0.3333, 0.5149], ["Si", 0.0, 0.6667, 0.5149], ["Si", 0.0, 0.1667, 0.5149], ["C", 0.1667, 0.6667, 0.5004], ["C", 0.3333, 0.0, 0.5004], ["C", 0.1667, 0.1667, 0.5004], ["C", 0.3333, 0.5, 0.5004], ["C", 0.5, 0.8333, 0.5004], ["C", 0.5, 0.3333, 0.5004], ["C", 0.6667, 0.6667, 0.5004], ["C", 0.8333, 0.0, 0.5004], ["C", 0.6667, 0.1667, 0.5004], ["C", 0.8333, 0.5, 0.5004], ["C", 0.0, 0.8333, 0.5004], ["C", 0.0, 0.3333, 0.5004], ["Si", 0.1667, 0.6667, 0.4569], ["Si", 0.3333, 0.0, 0.4569], ["Si", 0.1667, 0.1667, 0.4569], ["Si", 0.3333, 0.5, 0.4569], ["Si", 0.5, 0.8333, 0.4569], ["Si", 0.5, 0.3333, 0.4569], ["Si", 0.6667, 0.6667, 0.4569], ["Si", 0.8333, 0.0, 0.4569], ["Si", 0.6667, 0.1667, 0.4569], ["Si", 0.8333, 0.5, 0.4569], ["Si", 0.0, 0.8333, 0.4569], ["Si", 0.0, 0.3333, 0.4569], ["C", 1.0, 0.5, 0.4426], ["C", 0.1667, 0.8333, 0.4426], ["C", 0.0, 0.0, 0.4426], ["C", 0.1667, 0.3333, 0.4426], ["C", 0.3333, 0.6667, 0.4426], ["C", 0.3333, 0.1667, 0.4426], ["C", 0.5, 0.5, 0.4426], ["C", 0.6667, 0.8333, 0.4426], ["C", 0.5, 1.0, 0.4426], ["C", 0.6667, 0.3333, 0.4426], ["C", 0.8333, 0.6667, 0.4426], ["C", 0.8333, 0.1667, 0.4426], ["Si", 1.0, 0.5, 0.399], ["Si", 0.1667, 0.8333, 0.399], ["Si", 0.0, 0.0, 0.399], ["Si", 0.1667, 0.3333, 0.399], ["Si", 0.3333, 0.6667, 0.399], ["Si", 0.3333, 0.1667, 0.399], ["Si", 0.5, 0.5, 0.399], ["Si", 0.6667, 0.8333, 0.399], ["Si", 0.5, 1.0, 0.399], ["Si", 0.6667, 0.3333, 0.399], ["Si", 0.8333, 0.6667, 0.399], ["Si", 0.8333, 0.1667, 0.399], ["C", 0.1667, 0.6667, 0.3845], ["C", 0.3333, 0.0, 0.3845], ["C", 0.1667, 0.1667, 0.3845], ["C", 0.3333, 0.5, 0.3845], ["C", 0.5, 0.8333, 0.3845], ["C", 0.5, 0.3333, 0.3845], ["C", 0.6667, 0.6667, 0.3845], ["C", 0.8333, 0.0, 0.3845], ["C", 0.6667, 0.1667, 0.3845], ["C", 0.8333, 0.5, 0.3845], ["C", 0.0, 0.8333, 0.3845], ["C", 0.0, 0.3333, 0.3845], ["H", 0.1667, 0.6667, 0.3598], ["H", 0.3333, 0.0, 0.3598], ["H", 0.1667, 0.1667, 0.3598], ["H", 0.3333, 0.5, 0.3598], ["H", 0.5, 0.8333, 0.3598], ["H", 0.5, 0.3333, 0.3598], ["H", 0.6667, 0.6667, 0.3598], ["H", 0.8333, 0.0, 0.3598], ["H", 0.6667, 0.1667, 0.3598], ["H", 0.8333, 0.5, 0.3598], ["H", 0.0, 0.8333, 0.3598], ["H", 0.0, 0.3333, 0.3598], ["Si", 0.9994, 0.5063, 0.0008], ["Si", 0.1684, 0.8386, 0.9975], ["Si", 1.0, 0.0048, 0.9983], ["Si", 0.1681, 0.3391, 0.9991], ["Si", 0.3316, 0.6693, 0.9997], ["Si", 0.3368, 0.1748, 0.9982], ["Si", 0.5013, 0.5073, 0.9994], ["Si", 0.6685, 0.8421, 0.0006], ["Si", 0.5014, 0.0072, 0.9992], ["Si", 0.6678, 0.3389, 0.9996], ["Si", 0.8327, 0.6698, 0.9981], ["Si", 0.8363, 0.1754, 0.0003], ["C", 0.1674, 0.6729, 0.0142], ["C", 0.3334, 0.0053, 0.0132], ["C", 0.1674, 0.1706, 0.0129], ["C", 0.3344, 0.5044, 0.0143], ["C", 0.4991, 0.8379, 0.0137], ["C", 0.5015, 0.3399, 0.014], ["C", 0.6684, 0.6728, 0.0135], ["C", 0.836, 0.0064, 0.0145], ["C", 0.6672, 0.1717, 0.0142], ["C", 0.8324, 0.505, 0.0144], ["C", 0.0005, 0.8369, 0.0125], ["C", 0.003, 0.3403, 0.0146], ["Si", 0.1669, 0.6681, 0.0577], ["Si", 0.3331, 0.0008, 0.0572], ["Si", 0.1667, 0.1671, 0.0572], ["Si", 0.3334, 0.5006, 0.0578], ["Si", 0.4996, 0.8342, 0.0577], ["Si", 0.5001, 0.3343, 0.0576], ["Si", 0.6672, 0.6675, 0.0575], ["Si", 0.8341, 0.0011, 0.0579], ["Si", 0.6665, 0.1674, 0.0578], ["Si", 0.8329, 0.501, 0.0578], ["Si", 0.0002, 0.8338, 0.057], ["Si", 0.0008, 0.3345, 0.0579], ["C", 0.1667, 0.5, 0.0723], ["C", 0.3333, 0.8333, 0.0723], ["C", 0.1667, 1.0, 0.0723], ["C", 0.3333, 0.3333, 0.0723], ["C", 0.5, 0.6667, 0.0723], ["C", 0.5, 0.1667, 0.0723], ["C", 0.6667, 0.5, 0.0723], ["C", 0.8333, 0.8333, 0.0723], ["C", 0.6667, 1.0, 0.0723], ["C", 0.8333, 0.3333, 0.0723], ["C", 0.0, 0.6667, 0.0723], ["C", 0.0, 0.1667, 0.0723], ["Si", 0.1667, 0.5, 0.1159], ["Si", 0.3333, 0.8333, 0.1159], ["Si", 0.1667, 1.0, 0.1159], ["Si", 0.3333, 0.3333, 0.1159], ["Si", 0.5, 0.6667, 0.1159], ["Si", 0.5, 0.1667, 0.1159], ["Si", 0.6667, 0.5, 0.1159], ["Si", 0.8333, 0.8333, 0.1159], ["Si", 0.6667, 1.0, 0.1159], ["Si", 0.8333, 0.3333, 0.1159], ["Si", 0.0, 0.6667, 0.1159], ["Si", 0.0, 0.1667, 0.1159], ["C", 0.1667, 0.6667, 0.1304], ["C", 0.3333, 0.0, 0.1304], ["C", 0.1667, 0.1667, 0.1304], ["C", 0.3333, 0.5, 0.1304], ["C", 0.5, 0.8333, 0.1304], ["C", 0.5, 0.3333, 0.1304], ["C", 0.6667, 0.6667, 0.1304], ["C", 0.8333, 0.0, 0.1304], ["C", 0.6667, 0.1667, 0.1304], ["C", 0.8333, 0.5, 0.1304], ["C", 0.0, 0.8333, 0.1304], ["C", 0.0, 0.3333, 0.1304], ["Si", 0.1667, 0.6667, 0.1739], ["Si", 0.3333, 0.0, 0.1739], ["Si", 0.1667, 0.1667, 0.1739], ["Si", 0.3333, 0.5, 0.1739], ["Si", 0.5, 0.8333, 0.1739], ["Si", 0.5, 0.3333, 0.1739], ["Si", 0.6667, 0.6667, 0.1739], ["Si", 0.8333, 0.0, 0.1739], ["Si", 0.6667, 0.1667, 0.1739], ["Si", 0.8333, 0.5, 0.1739], ["Si", 0.0, 0.8333, 0.1739], ["Si", 0.0, 0.3333, 0.1739], ["C", 1.0, 0.5, 0.1882], ["C", 0.1667, 0.8333, 0.1882], ["C", 0.0, 0.0, 0.1882], ["C", 0.1667, 0.3333, 0.1882], ["C", 0.3333, 0.6667, 0.1882], ["C", 0.3333, 0.1667, 0.1882], ["C", 0.5, 0.5, 0.1882], ["C", 0.6667, 0.8333, 0.1882], ["C", 0.5, 1.0, 0.1882], ["C", 0.6667, 0.3333, 0.1882], ["C", 0.8333, 0.6667, 0.1882], ["C", 0.8333, 0.1667, 0.1882], ["Si", 1.0, 0.5, 0.2318], ["Si", 0.1667, 0.8333, 0.2318], ["Si", 0.0, 0.0, 0.2318], ["Si", 0.1667, 0.3333, 0.2318], ["Si", 0.3333, 0.6667, 0.2318], ["Si", 0.3333, 0.1667, 0.2318], ["Si", 0.5, 0.5, 0.2318], ["Si", 0.6667, 0.8333, 0.2318], ["Si", 0.5, 1.0, 0.2318], ["Si", 0.6667, 0.3333, 0.2318], ["Si", 0.8333, 0.6667, 0.2318], ["Si", 0.8333, 0.1667, 0.2318], ["C", 0.1667, 0.6667, 0.2463], ["C", 0.3333, 0.0, 0.2463], ["C", 0.1667, 0.1667, 0.2463], ["C", 0.3333, 0.5, 0.2463], ["C", 0.5, 0.8333, 0.2463], ["C", 0.5, 0.3333, 0.2463], ["C", 0.6667, 0.6667, 0.2463], ["C", 0.8333, 0.0, 0.2463], ["C", 0.6667, 0.1667, 0.2463], ["C", 0.8333, 0.5, 0.2463], ["C", 0.0, 0.8333, 0.2463], ["C", 0.0, 0.3333, 0.2463], ["H", 0.1667, 0.6667, 0.271], ["H", 0.3333, 0.0, 0.271], ["H", 0.1667, 0.1667, 0.271], ["H", 0.3333, 0.5, 0.271], ["H", 0.5, 0.8333, 0.271], ["H", 0.5, 0.3333, 0.271], ["H", 0.6667, 0.6667, 0.271], ["H", 0.8333, 0.0, 0.271], ["H", 0.6667, 0.1667, 0.271], ["H", 0.8333, 0.5, 0.271], ["H", 0.0, 0.8333, 0.271], ["H", 0.0, 0.3333, 0.271], ["O", 0.007, 0.9882, 0.7827], ["Sc", 0.3577, 0.8355, 0.9338], ["O", 0.2667, 0.9191, 0.8417], ["O", 0.1719, 0.813, 0.7855], ["O", 0.7621, 0.0956, 0.8998], ["Sc", 0.792, 0.2809, 0.8101], ["O", 0.4862, 0.4747, 0.7856], ["O", 0.1712, 0.841, 0.959], ["O", 0.6467, 0.8086, 0.6686], ["Sc", 0.3352, 0.2943, 0.8156], ["O", 0.9176, 0.6595, 0.9001], ["O", 0.9727, 0.2906, 0.8383], ["Sc", 0.3264, 0.7982, 0.814], ["O", 0.3333, 0.3244, 0.7311], ["Sc", 0.9847, 0.3124, 0.7523], ["O", 0.6746, 0.1124, 0.841], ["O", 0.6808, 0.3324, 0.901], ["Ga", 0.6588, 0.959, 0.8143], ["Sc", 0.9985, 0.8383, 0.9322], ["O", 0.8321, 0.5989, 0.7828], ["O", 0.4944, 0.652, 0.7236], ["O", 0.5086, 0.4881, 0.6685], ["Sc", 0.6562, 0.6591, 0.6988], ["O", 0.1875, 0.6299, 0.8442], ["Sc", 0.9951, 0.8386, 0.7006], ["O", 0.6825, 0.6223, 0.844], ["O", 0.639, 0.2787, 0.78], ["Sc", 0.8391, 0.4862, 0.9311], ["O", 0.6581, 0.4815, 0.7195], ["Sc", 0.8013, 0.944, 0.7549], ["O", 0.6722, 0.8549, 0.9627], ["O", 0.5211, 0.5388, 0.8989], ["Sc", 0.4611, 0.3202, 0.6995], ["O", 0.3421, 0.4738, 0.8393], ["Sc", 0.5779, 0.4107, 0.8743], ["O", 0.8236, 0.8133, 0.7234], ["O", 0.1778, 0.3501, 0.9613], ["Sc", 0.5235, 0.6439, 0.8149], ["O", 0.0008, 0.6563, 0.7203], ["O", 0.4328, 0.009, 0.8996], ["O", 0.1587, 0.8298, 0.6686], ["Sc", 0.3244, 0.9872, 0.697], ["O", 0.8369, 0.159, 0.6686], ["Ga", 0.8251, 0.5952, 0.8256], ["O", 0.1587, 0.1077, 0.8361], ["Sc", 0.3003, 0.0821, 0.8716], ["O", 0.8394, 0.3285, 0.7229], ["Sc", 0.3396, 0.5054, 0.7529], ["Sc", 0.1552, 0.4623, 0.8185], ["Sc", 0.136, 0.4918, 0.9337], ["O", 0.221, 0.6832, 0.9042], ["O", 0.5022, 0.5186, 0.9612], ["O", 0.153, 0.3163, 0.6687], ["Sc", 0.3553, 0.6067, 0.8793], ["O", 0.9944, 0.511, 0.9633], ["O", 0.9854, 0.4464, 0.7864], ["Ga", 0.1352, 0.9415, 0.8102], ["O", 0.8309, 0.6651, 0.9596], ["O", 0.7944, 0.4243, 0.842], ["Sc", 0.5005, 0.8207, 0.7016], ["O", 0.3198, 0.6655, 0.9618], ["O", 0.8422, 0.1807, 0.9632], ["O", 0.3537, 0.1944, 0.9605], ["O", 0.9612, 0.4198, 0.9069], ["O", 0.67, 0.3413, 0.9617], ["Sc", 0.9823, 0.1164, 0.8183], ["Sc", 0.0265, 0.6355, 0.7663], ["O", 0.4006, 0.2496, 0.9029], ["Sc", 0.4666, 0.0929, 0.7683], ["O", 0.3251, 0.8203, 0.7182], ["O", 0.3427, 0.16, 0.668], ["O", 0.8322, 0.6631, 0.6694], ["O", 0.6669, 0.9877, 0.7243], ["O", 0.1099, 0.9258, 0.892], ["Sc", 0.5781, 0.9653, 0.8784], ["O", 0.3078, 0.1252, 0.7839], ["Ga", 0.0005, 0.16, 0.6869], ["O", 0.8137, 0.8478, 0.9108], ["Sc", 0.8585, 0.8212, 0.8671], ["O", 0.9901, 0.9992, 0.9599], ["O", 0.9924, 0.1445, 0.7286], ["Sc", 0.6172, 0.6945, 0.9302], ["O", 0.1557, 0.4932, 0.733], ["Sc", 0.1688, 0.1379, 0.7525], ["O", 0.4966, 0.0132, 0.9611], ["O", 0.5012, 0.8006, 0.8423], ["Sc", 0.3473, 0.3653, 0.9316], ["Sc", 0.642, 0.4546, 0.7655], ["O", 0.5066, 0.9959, 0.6695], ["O", 0.8343, 0.1284, 0.7847], ["Sc", 0.5145, 0.1855, 0.9323], ["Sc", 0.6803, 0.1535, 0.7016], ["O", 0.33, 0.6245, 0.7902], ["O", 0.2408, 0.4335, 0.9041], ["O", 0.0009, 0.5064, 0.668], ["O", 0.9824, 0.7719, 0.8368], ["Sc", 0.8347, 0.4835, 0.697], ["O", 0.821, 0.9528, 0.8413], ["O", 0.5019, 0.9593, 0.7916], ["O", 0.4556, 0.2619, 0.8439], ["O", 0.664, 0.8183, 0.788], ["Sc", 0.8256, 0.027, 0.937], ["Sc", 0.1705, 0.6304, 0.6996], ["O", 0.4954, 0.1526, 0.7211], ["O", 0.9948, 0.9961, 0.6683], ["O", 0.1682, 0.995, 0.7212], ["O", 0.5064, 0.7871, 0.9075], ["Sc", 0.1085, 0.7367, 0.8732], ["Sc", 0.8329, 0.2859, 0.8768], ["O", 0.1601, 0.3051, 0.7843], ["O", 0.6714, 0.3234, 0.6691], ["O", 0.3314, 0.6712, 0.6685]]}, "structure_after_r2scan": {"lattice_angstrom": [[9.228, 5.328, 0.0], [-9.228, 5.328, 0.0], [0.0, 0.0, 43.444]], "sites_fractional": [["Si", 0.9988, 0.4965, 0.6306], ["Si", 0.1634, 0.8277, 0.6309], ["Si", 0.9978, 0.9952, 0.6304], ["Si", 0.1642, 0.3283, 0.6317], ["Si", 0.3318, 0.6631, 0.6312], ["Si", 0.3322, 0.1617, 0.6306], ["Si", 0.4985, 0.4939, 0.6313], ["Si", 0.6619, 0.826, 0.6315], ["Si", 0.4996, 0.9947, 0.6313], ["Si", 0.6646, 0.3273, 0.6312], ["Si", 0.8305, 0.6619, 0.6311], ["Si", 0.8323, 0.1623, 0.6306], ["C", 0.1652, 0.663, 0.6164], ["C", 0.3321, 0.9947, 0.6169], ["C", 0.1653, 0.1625, 0.6166], ["C", 0.3318, 0.4957, 0.6175], ["C", 0.4984, 0.8294, 0.6165], ["C", 0.499, 0.3285, 0.6165], ["C", 0.6648, 0.6619, 0.6167], ["C", 0.8304, 0.9947, 0.6169], ["C", 0.6655, 0.1621, 0.6169], ["C", 0.8309, 0.4958, 0.6169], ["C", 0.9975, 0.8288, 0.6168], ["C", 0.9985, 0.3298, 0.6166], ["Si", 0.1666, 0.6661, 0.5729], ["Si", 0.3332, 0.9988, 0.5731], ["Si", 0.1665, 0.1661, 0.573], ["Si", 0.3329, 0.4991, 0.5734], ["Si", 0.4997, 0.8327, 0.573], ["Si", 0.5, 0.3326, 0.573], ["Si", 0.6663, 0.6658, 0.5731], ["Si", 0.8325, 0.9989, 0.573], ["Si", 0.6664, 0.1658, 0.573], ["Si", 0.8326, 0.4992, 0.5731], ["Si", 0.9994, 0.8325, 0.5729], ["Si", 0.9998, 0.3328, 0.573], ["C", 0.1667, 0.5, 0.5585], ["C", 0.3333, 0.8333, 0.5585], ["C", 0.1667, 1.0, 0.5585], ["C", 0.3333, 0.3333, 0.5585], ["C", 0.5, 0.6667, 0.5585], ["C", 0.5, 0.1667, 0.5585], ["C", 0.6667, 0.5, 0.5585], ["C", 0.8333, 0.8333, 0.5585], ["C", 0.6667, 1.0, 0.5585], ["C", 0.8333, 0.3333, 0.5585], ["C", 0.0, 0.6667, 0.5585], ["C", 0.0, 0.1667, 0.5585], ["Si", 0.1667, 0.5, 0.5149], ["Si", 0.3333, 0.8333, 0.5149], ["Si", 0.1667, 1.0, 0.5149], ["Si", 0.3333, 0.3333, 0.5149], ["Si", 0.5, 0.6667, 0.5149], ["Si", 0.5, 0.1667, 0.5149], ["Si", 0.6667, 0.5, 0.5149], ["Si", 0.8333, 0.8333, 0.5149], ["Si", 0.6667, 1.0, 0.5149], ["Si", 0.8333, 0.3333, 0.5149], ["Si", 0.0, 0.6667, 0.5149], ["Si", 0.0, 0.1667, 0.5149], ["C", 0.1667, 0.6667, 0.5004], ["C", 0.3333, 0.0, 0.5004], ["C", 0.1667, 0.1667, 0.5004], ["C", 0.3333, 0.5, 0.5004], ["C", 0.5, 0.8333, 0.5004], ["C", 0.5, 0.3333, 0.5004], ["C", 0.6667, 0.6667, 0.5004], ["C", 0.8333, 0.0, 0.5004], ["C", 0.6667, 0.1667, 0.5004], ["C", 0.8333, 0.5, 0.5004], ["C", 0.0, 0.8333, 0.5004], ["C", 0.0, 0.3333, 0.5004], ["Si", 0.1667, 0.6667, 0.4569], ["Si", 0.3333, 0.0, 0.4569], ["Si", 0.1667, 0.1667, 0.4569], ["Si", 0.3333, 0.5, 0.4569], ["Si", 0.5, 0.8333, 0.4569], ["Si", 0.5, 0.3333, 0.4569], ["Si", 0.6667, 0.6667, 0.4569], ["Si", 0.8333, 0.0, 0.4569], ["Si", 0.6667, 0.1667, 0.4569], ["Si", 0.8333, 0.5, 0.4569], ["Si", 0.0, 0.8333, 0.4569], ["Si", 0.0, 0.3333, 0.4569], ["C", 1.0, 0.5, 0.4426], ["C", 0.1667, 0.8333, 0.4426], ["C", 0.0, 0.0, 0.4426], ["C", 0.1667, 0.3333, 0.4426], ["C", 0.3333, 0.6667, 0.4426], ["C", 0.3333, 0.1667, 0.4426], ["C", 0.5, 0.5, 0.4426], ["C", 0.6667, 0.8333, 0.4426], ["C", 0.5, 1.0, 0.4426], ["C", 0.6667, 0.3333, 0.4426], ["C", 0.8333, 0.6667, 0.4426], ["C", 0.8333, 0.1667, 0.4426], ["Si", 1.0, 0.5, 0.399], ["Si", 0.1667, 0.8333, 0.399], ["Si", 0.0, 0.0, 0.399], ["Si", 0.1667, 0.3333, 0.399], ["Si", 0.3333, 0.6667, 0.399], ["Si", 0.3333, 0.1667, 0.399], ["Si", 0.5, 0.5, 0.399], ["Si", 0.6667, 0.8333, 0.399], ["Si", 0.5, 1.0, 0.399], ["Si", 0.6667, 0.3333, 0.399], ["Si", 0.8333, 0.6667, 0.399], ["Si", 0.8333, 0.1667, 0.399], ["C", 0.1667, 0.6667, 0.3845], ["C", 0.3333, 0.0, 0.3845], ["C", 0.1667, 0.1667, 0.3845], ["C", 0.3333, 0.5, 0.3845], ["C", 0.5, 0.8333, 0.3845], ["C", 0.5, 0.3333, 0.3845], ["C", 0.6667, 0.6667, 0.3845], ["C", 0.8333, 0.0, 0.3845], ["C", 0.6667, 0.1667, 0.3845], ["C", 0.8333, 0.5, 0.3845], ["C", 0.0, 0.8333, 0.3845], ["C", 0.0, 0.3333, 0.3845], ["H", 0.1667, 0.6667, 0.3598], ["H", 0.3333, 0.0, 0.3598], ["H", 0.1667, 0.1667, 0.3598], ["H", 0.3333, 0.5, 0.3598], ["H", 0.5, 0.8333, 0.3598], ["H", 0.5, 0.3333, 0.3598], ["H", 0.6667, 0.6667, 0.3598], ["H", 0.8333, 0.0, 0.3598], ["H", 0.6667, 0.1667, 0.3598], ["H", 0.8333, 0.5, 0.3598], ["H", 0.0, 0.8333, 0.3598], ["H", 0.0, 0.3333, 0.3598], ["Si", 0.9995, 0.5046, 0.0011], ["Si", 0.1684, 0.8369, 0.9982], ["Si", 0.0001, 0.0029, 0.9988], ["Si", 0.1682, 0.3375, 0.9996], ["Si", 0.3315, 0.6679, 0.0002], ["Si", 0.337, 0.1734, 0.9987], ["Si", 0.5012, 0.5059, 0.9999], ["Si", 0.6684, 0.8405, 0.0008], ["Si", 0.5012, 0.0056, 0.9997], ["Si", 0.6679, 0.3373, 0.0], ["Si", 0.8329, 0.6681, 0.9985], ["Si", 0.8361, 0.1732, 0.0006], ["C", 0.1672, 0.6712, 0.0144], ["C", 0.3336, 0.0043, 0.0135], ["C", 0.1675, 0.1692, 0.0131], ["C", 0.3343, 0.5033, 0.0145], ["C", 0.4993, 0.8367, 0.0139], ["C", 0.5019, 0.3389, 0.0142], ["C", 0.6686, 0.6717, 0.0137], ["C", 0.8358, 0.0047, 0.0147], ["C", 0.6674, 0.1703, 0.0144], ["C", 0.8326, 0.5035, 0.0146], ["C", 0.0006, 0.8355, 0.0128], ["C", 0.0028, 0.3387, 0.0147], ["Si", 0.1668, 0.6677, 0.0578], ["Si", 0.333, 0.0006, 0.0573], ["Si", 0.1667, 0.1668, 0.0572], ["Si", 0.3334, 0.5004, 0.0578], ["Si", 0.4996, 0.8338, 0.0577], ["Si", 0.5002, 0.3342, 0.0576], ["Si", 0.6672, 0.6673, 0.0576], ["Si", 0.8341, 0.0007, 0.0579], ["Si", 0.6665, 0.1671, 0.0578], ["Si", 0.8329, 0.5006, 0.0579], ["Si", 0.0001, 0.8335, 0.0571], ["Si", 0.0007, 0.3342, 0.0579], ["C", 0.1667, 0.5, 0.0723], ["C", 0.3333, 0.8333, 0.0723], ["C", 0.1667, 1.0, 0.0723], ["C", 0.3333, 0.3333, 0.0723], ["C", 0.5, 0.6667, 0.0723], ["C", 0.5, 0.1667, 0.0723], ["C", 0.6667, 0.5, 0.0723], ["C", 0.8333, 0.8333, 0.0723], ["C", 0.6667, 1.0, 0.0723], ["C", 0.8333, 0.3333, 0.0723], ["C", 0.0, 0.6667, 0.0723], ["C", 0.0, 0.1667, 0.0723], ["Si", 0.1667, 0.5, 0.1159], ["Si", 0.3333, 0.8333, 0.1159], ["Si", 0.1667, 1.0, 0.1159], ["Si", 0.3333, 0.3333, 0.1159], ["Si", 0.5, 0.6667, 0.1159], ["Si", 0.5, 0.1667, 0.1159], ["Si", 0.6667, 0.5, 0.1159], ["Si", 0.8333, 0.8333, 0.1159], ["Si", 0.6667, 1.0, 0.1159], ["Si", 0.8333, 0.3333, 0.1159], ["Si", 0.0, 0.6667, 0.1159], ["Si", 0.0, 0.1667, 0.1159], ["C", 0.1667, 0.6667, 0.1304], ["C", 0.3333, 0.0, 0.1304], ["C", 0.1667, 0.1667, 0.1304], ["C", 0.3333, 0.5, 0.1304], ["C", 0.5, 0.8333, 0.1304], ["C", 0.5, 0.3333, 0.1304], ["C", 0.6667, 0.6667, 0.1304], ["C", 0.8333, 0.0, 0.1304], ["C", 0.6667, 0.1667, 0.1304], ["C", 0.8333, 0.5, 0.1304], ["C", 0.0, 0.8333, 0.1304], ["C", 0.0, 0.3333, 0.1304], ["Si", 0.1667, 0.6667, 0.1739], ["Si", 0.3333, 0.0, 0.1739], ["Si", 0.1667, 0.1667, 0.1739], ["Si", 0.3333, 0.5, 0.1739], ["Si", 0.5, 0.8333, 0.1739], ["Si", 0.5, 0.3333, 0.1739], ["Si", 0.6667, 0.6667, 0.1739], ["Si", 0.8333, 0.0, 0.1739], ["Si", 0.6667, 0.1667, 0.1739], ["Si", 0.8333, 0.5, 0.1739], ["Si", 0.0, 0.8333, 0.1739], ["Si", 0.0, 0.3333, 0.1739], ["C", 1.0, 0.5, 0.1882], ["C", 0.1667, 0.8333, 0.1882], ["C", 0.0, 0.0, 0.1882], ["C", 0.1667, 0.3333, 0.1882], ["C", 0.3333, 0.6667, 0.1882], ["C", 0.3333, 0.1667, 0.1882], ["C", 0.5, 0.5, 0.1882], ["C", 0.6667, 0.8333, 0.1882], ["C", 0.5, 1.0, 0.1882], ["C", 0.6667, 0.3333, 0.1882], ["C", 0.8333, 0.6667, 0.1882], ["C", 0.8333, 0.1667, 0.1882], ["Si", 1.0, 0.5, 0.2318], ["Si", 0.1667, 0.8333, 0.2318], ["Si", 0.0, 0.0, 0.2318], ["Si", 0.1667, 0.3333, 0.2318], ["Si", 0.3333, 0.6667, 0.2318], ["Si", 0.3333, 0.1667, 0.2318], ["Si", 0.5, 0.5, 0.2318], ["Si", 0.6667, 0.8333, 0.2318], ["Si", 0.5, 1.0, 0.2318], ["Si", 0.6667, 0.3333, 0.2318], ["Si", 0.8333, 0.6667, 0.2318], ["Si", 0.8333, 0.1667, 0.2318], ["C", 0.1667, 0.6667, 0.2463], ["C", 0.3333, 0.0, 0.2463], ["C", 0.1667, 0.1667, 0.2463], ["C", 0.3333, 0.5, 0.2463], ["C", 0.5, 0.8333, 0.2463], ["C", 0.5, 0.3333, 0.2463], ["C", 0.6667, 0.6667, 0.2463], ["C", 0.8333, 0.0, 0.2463], ["C", 0.6667, 0.1667, 0.2463], ["C", 0.8333, 0.5, 0.2463], ["C", 0.0, 0.8333, 0.2463], ["C", 0.0, 0.3333, 0.2463], ["H", 0.1667, 0.6667, 0.271], ["H", 0.3333, 0.0, 0.271], ["H", 0.1667, 0.1667, 0.271], ["H", 0.3333, 0.5, 0.271], ["H", 0.5, 0.8333, 0.271], ["H", 0.5, 0.3333, 0.271], ["H", 0.6667, 0.6667, 0.271], ["H", 0.8333, 0.0, 0.271], ["H", 0.6667, 0.1667, 0.271], ["H", 0.8333, 0.5, 0.271], ["H", 0.0, 0.8333, 0.271], ["H", 0.0, 0.3333, 0.271], ["O", 0.0033, 0.9831, 0.7831], ["Sc", 0.3571, 0.8336, 0.934], ["O", 0.2634, 0.9107, 0.8421], ["O", 0.1639, 0.7998, 0.7867], ["O", 0.7621, 0.0922, 0.9004], ["Sc", 0.7875, 0.2747, 0.8106], ["O", 0.4845, 0.4694, 0.7853], ["O", 0.1704, 0.8376, 0.9598], ["O", 0.6461, 0.8082, 0.669], ["Sc", 0.3331, 0.2868, 0.8153], ["O", 0.9144, 0.6577, 0.8998], ["O", 0.9715, 0.2835, 0.8393], ["Sc", 0.3231, 0.7909, 0.8145], ["O", 0.3294, 0.3203, 0.7316], ["Sc", 0.9801, 0.3077, 0.7527], ["O", 0.673, 0.1074, 0.8415], ["O", 0.6813, 0.3296, 0.9014], ["Ga", 0.6559, 0.9536, 0.8145], ["Sc", 0.0002, 0.836, 0.9327], ["O", 0.8351, 0.5912, 0.7825], ["O", 0.4923, 0.6504, 0.724], ["O", 0.5063, 0.4865, 0.6689], ["Sc", 0.6538, 0.6567, 0.6985], ["O", 0.1884, 0.623, 0.8454], ["Sc", 0.9922, 0.8353, 0.7004], ["O", 0.679, 0.6132, 0.8432], ["O", 0.6335, 0.2725, 0.781], ["Sc", 0.8387, 0.4834, 0.9315], ["O", 0.6552, 0.4788, 0.7197], ["Sc", 0.7975, 0.9395, 0.7548], ["O", 0.6731, 0.8525, 0.9629], ["O", 0.526, 0.5364, 0.8994], ["Sc", 0.458, 0.3182, 0.6995], ["O", 0.3411, 0.4671, 0.8395], ["Sc", 0.5768, 0.4053, 0.8744], ["O", 0.8213, 0.8097, 0.7237], ["O", 0.1784, 0.3477, 0.9618], ["Sc", 0.5201, 0.6368, 0.8145], ["O", 0.9973, 0.6543, 0.7203], ["O", 0.4387, 0.0083, 0.8999], ["O", 0.1571, 0.8255, 0.669], ["Sc", 0.3226, 0.9855, 0.6967], ["O", 0.8357, 0.1577, 0.669], ["Ga", 0.8268, 0.5906, 0.8251], ["O", 0.1558, 0.0996, 0.8364], ["Sc", 0.304, 0.0765, 0.872], ["O", 0.8348, 0.3263, 0.7237], ["Sc", 0.3364, 0.5024, 0.7527], ["Sc", 0.153, 0.4549, 0.8191], ["Sc", 0.1371, 0.49, 0.9344], ["O", 0.2197, 0.6791, 0.9048], ["O", 0.5017, 0.5167, 0.9617], ["O", 0.152, 0.3154, 0.6693], ["Sc", 0.3538, 0.6033, 0.8793], ["O", 0.9947, 0.5088, 0.9636], ["O", 0.9816, 0.4375, 0.7879], ["Ga", 0.1297, 0.9321, 0.8107], ["O", 0.8312, 0.6626, 0.9599], ["O", 0.7943, 0.4204, 0.8425], ["Sc", 0.4989, 0.8191, 0.7014], ["O", 0.3203, 0.6645, 0.9622], ["O", 0.8423, 0.176, 0.9635], ["O", 0.3551, 0.1929, 0.961], ["O", 0.9615, 0.4167, 0.9075], ["O", 0.6702, 0.3388, 0.9621], ["Sc", 0.9791, 0.1096, 0.8187], ["Sc", 0.0303, 0.6245, 0.7652], ["O", 0.402, 0.2468, 0.9031], ["Sc", 0.4639, 0.0863, 0.768], ["O", 0.3243, 0.8197, 0.7185], ["O", 0.34, 0.158, 0.6683], ["O", 0.83, 0.6609, 0.6697], ["O", 0.6631, 0.9867, 0.725], ["O", 0.1266, 0.9227, 0.8949], ["Sc", 0.5803, 0.9606, 0.8787], ["O", 0.3043, 0.1168, 0.7839], ["Ga", 0.9991, 0.1578, 0.6869], ["O", 0.8155, 0.8459, 0.9108], ["Sc", 0.8412, 0.8055, 0.8668], ["O", 0.9898, 0.9952, 0.9604], ["O", 0.9899, 0.1418, 0.7287], ["Sc", 0.618, 0.6914, 0.9307], ["O", 0.1485, 0.5011, 0.7355], ["Sc", 0.1653, 0.1316, 0.7527], ["O", 0.4957, 0.0103, 0.9616], ["O", 0.4994, 0.7937, 0.8426], ["Sc", 0.3486, 0.3618, 0.9323], ["Sc", 0.6423, 0.4502, 0.7655], ["O", 0.5048, 0.9942, 0.6698], ["O", 0.8316, 0.1229, 0.7853], ["Sc", 0.5157, 0.1828, 0.9328], ["Sc", 0.6775, 0.1515, 0.7012], ["O", 0.3273, 0.6172, 0.7908], ["O", 0.2441, 0.4322, 0.9048], ["O", 0.9987, 0.5034, 0.6684], ["O", 0.9783, 0.7687, 0.838], ["Sc", 0.8318, 0.4809, 0.6969], ["O", 0.8133, 0.9456, 0.8416], ["O", 0.4978, 0.9545, 0.7926], ["O", 0.4543, 0.2568, 0.8439], ["O", 0.6617, 0.8137, 0.7881], ["Sc", 0.8278, 0.024, 0.9373], ["Sc", 0.1681, 0.6312, 0.6991], ["O", 0.4925, 0.1506, 0.7212], ["O", 0.9938, 0.9942, 0.6687], ["O", 0.1655, 0.9895, 0.7216], ["O", 0.5056, 0.782, 0.9079], ["Sc", 0.1065, 0.7326, 0.874], ["Sc", 0.8337, 0.2827, 0.8773], ["O", 0.1568, 0.2985, 0.7847], ["O", 0.6683, 0.321, 0.6695], ["O", 0.3303, 0.6696, 0.6688]]}, "definitions": "The barrier for holes is the channel's valence edge less the insulator's, and that for electrons is the insulator's conduction edge less the channel's. By our own rule, the glass's valence edge passes over one filled level for every 20 anions, which in oxides usually puts it 0.2 to 0.7 eV under the highest, and with nitrogen can put it further. Its conduction edge passes over up to as many empty levels that are spread over fewer than ten atoms.", "run_times": ["r²SCAN and HSE06 on the channel's crystal (8 atoms): 8 s on 16 vCPUs (Intel Xeon).", "melt, quench and vibrations of the glass with PET-MAD, 6 runs (105 atoms): 1,717 to 2,238 s each on 4 vCPUs (AMD EPYC).", "r²SCAN relaxation of the glass in the DFT code, 6 runs (105 atoms): 118 to 232 s each on 16 vCPUs (AMD EPYC, Intel Xeon).", "levels of the glass in the DFT code, once with HSE06 and twice with dielectric-dependent PBE0, 6 runs (105 atoms): 243 to 508 s each on 16 vCPUs (AMD EPYC, Intel Xeon).", "melt and quench of the insulator on the channel with PET-MAD, 10 runs (280 atoms): 1,095 to 1,668 s each on 16 vCPUs (AMD EPYC).", "r²SCAN relaxation of the stack in the DFT code, 10 runs (376 atoms): 184 to 478 s each on 16 vCPUs (Intel Xeon)."]}